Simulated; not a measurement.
{"formula": "Pd2AgSb", "space_group": "Fm-3m", "property": "orbital make-up of the electronic states", "method": {"name": "r²SCAN, with Löwdin's projections of the states", "program": "our DFT code", "known_error": "In our tests on 61 crystals, our DFT code and VASP agreed within 0.05 eV on a centre and 1 point on a share nine times in ten, but another choice of orbitals often changes a share by 10 to 60% of itself, and typically moves a centre by 0.1 eV, or by 0.3 for an early metal's d and 0.7 for a metal's p."}, "notes": ["Our DFT code projects the states on free atoms' orbitals, made orthogonal by Löwdin's method, and our own script averages over energy, so counts and shares are approximate.", "A shell's centre is the mean energy of the middle 80% of its filled states, over all its element's atoms, and its marks are the means around their 10% and 90% points. Its count includes its share of the bonds, so a formally empty shell has one too.", "Energies are from the Fermi level, and states are counted down to −12 eV, or −17 for Sb 5s and Sb 5p. A shell may have gaps between its marks, so its centre is a mean and needn't be a level. Weight in a distant band can pull a mark far out, and the centre too.", "Densities of states are of both spins, and are converged to about 5%, except beside narrow peaks and in dips. Those at the Fermi level are averaged over about 0.1 eV, so beside a steep edge they take in its tail.", "The rest of the states lies in shells that aren't named, such as most elements' outer s, or in no orbital, as between the atoms. Most metals' empty p shells aren't projected on, so their neighbours' counts and shares take in part of that weight.", "These states are calculated without spin–orbit coupling, which would split Sb 5p."], "structure": {"cell": {"a": 6.496}, "sites": [["Pd", "8c", 0.25, 0.25, 0.25], ["Ag", "4a", 0, 0, 0], ["Sb", "4b", 0.5, 0.5, 0.5]], "relaxed_in": "r²SCAN", "starting_structure": "a calculated one from the Alexandria database"}, "values": {"filled_shells": {"Pd 4d": {"electrons_per_atom": 9.4, "centre_eV": -2.94, "lower_mark_eV": -5.2, "upper_mark_eV": -1.4}, "Ag 4d": {"electrons_per_atom": 9.8, "centre_eV": -4.74, "lower_mark_eV": -5.8, "upper_mark_eV": -2.7}, "Sb 5s": {"electrons_per_atom": 1.7, "centre_eV": -9.81, "lower_mark_eV": -11.1, "upper_mark_eV": -2.0}, "Sb 5p": {"electrons_per_atom": 3.4, "centre_eV": -4.17, "lower_mark_eV": -6.4, "upper_mark_eV": -0.6}}, "states_at_the_fermi_level_per_eV_per_atom": 0.48, "mean_states_per_eV_per_atom_in_ranges_from_the_fermi_level": {"−1.5 to 0 eV": 0.5, "−0.3 to 0 eV": 0.55, "0 to 0.3 eV": 0.33, "0 to 1.5 eV": 0.27}, "shares_at_the_fermi_level_percent": {"Pd 4d": 37, "Sb 5p": 27, "Sb 5s": 14, "Ag 4d": 4, "the rest": 18}, "states_at_the_fermi_level_per_eV_per_atom_of_its_element": {"Pd 4d": 0.36, "Ag 4d": 0.071, "Sb 5s": 0.26, "Sb 5p": 0.51}}, "ground_state": {"method": "r²SCAN", "program": "our DFT code", "energy_above_hull_meV_per_atom": 43, "magnetic_order": "none"}, "notes_on_the_results": {"notes": ["Within 1.5 eV of the Fermi level the density of states, per eV and atom and averaged over about 0.1 eV, is highest (0.78) at −0.95 eV. It stays above half of that from −1.13 to +0.08 eV. Within 1.5 eV of the Fermi level it is lowest (0.18) at the upper end of that range."]}, "run_times": {"this_property": ["Our DFT code, r²SCAN single point with density of states (4 atoms, 10×10×10 k-mesh, 18×18×18 k-mesh for the density of states): 12 s on 4 vCPUs (AMD EPYC)."]}}